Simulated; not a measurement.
{"formula": "PtAu6In", "space_group": "Amm2", "property": "orbital make-up of the electronic states", "method": {"name": "r²SCAN, with Löwdin's projections of the states", "program": "our DFT code", "known_error": "In our tests on 61 crystals, our DFT code and VASP agreed within 0.05 eV on a centre and 1 point on a share nine times in ten, but another choice of orbitals often changes a share by 10 to 60% of itself, and typically moves a centre by 0.1 eV, or by 0.3 for an early metal's d and 0.7 for a metal's p."}, "notes": ["Our DFT code projects the states on free atoms' orbitals, made orthogonal by Löwdin's method, and our own script averages over energy, so counts and shares are approximate.", "A shell's centre is the mean energy of the middle 80% of its filled states, over all its element's atoms, and its marks are the means around their 10% and 90% points. Its count includes its share of the bonds, so a formally empty shell has one too.", "Energies are from the Fermi level, and states are counted down to −12 eV, or −17 for In 5s and In 5p. A shell may have gaps between its marks, so its centre is a mean and needn't be a level. Weight in a distant band can pull a mark far out, and the centre too.", "Densities of states are of both spins, and are converged to about 5%, except beside narrow peaks and in dips. Those at the Fermi level are averaged over about 0.1 eV, so beside a steep edge they take in its tail.", "These states are calculated without spin–orbit coupling, which would split Au 5d, In 5p and Pt 5d."], "caution": "Some of these results are doubtful; see the notes after them.", "values": {"filled_shells": {"Pt 5d": {"electrons_per_atom": 9.2, "centre_eV": -2.73, "lower_mark_eV": -5.5, "upper_mark_eV": -1.3}, "Au 5d": {"electrons_per_atom": 9.7, "centre_eV": -4.5, "lower_mark_eV": -6.4, "upper_mark_eV": -2.4}, "In 5s": {"electrons_per_atom": 1.3, "centre_eV": -6.42, "lower_mark_eV": -9.2, "upper_mark_eV": -1.1}, "In 5p": {"electrons_per_atom": 2.4, "centre_eV": -4.48, "lower_mark_eV": -7.5, "upper_mark_eV": -0.7}}, "states_at_the_fermi_level_per_eV_per_atom": 0.34, "mean_states_per_eV_per_atom_in_ranges_from_the_fermi_level": {"−1.5 to 0 eV": 0.38, "−0.3 to 0 eV": 0.3, "0 to 0.3 eV": 0.35, "0 to 1.5 eV": 0.29}, "shares_at_the_fermi_level_percent": {"Au 5d": 23, "In 5p": 18, "Pt 5d": 15, "In 5s": 4, "the rest": 40}, "states_at_the_fermi_level_per_eV_per_atom_of_its_element": {"Pt 5d": 0.4, "Au 5d": 0.11, "In 5s": 0.1, "In 5p": 0.48}}, "structure": {"cell": {"a": 4.821, "b": 5.857, "c": 9.949}, "sites": [["Pt", "2a", 0, 0, 0], ["Au", "2a", 0, 0, 0.4943], ["Au", "2b", 0.5, 0, 0.6558], ["Au", "4d", 0, 0.2462, 0.7471], ["Au", "4e", 0.5, 0.2497, 0.4048], ["In", "2b", 0.5, 0, 0.1503]], "relaxed_in": "r²SCAN", "starting_structure": "a calculated one from the Alexandria database"}, "ground_state": {"method": "r²SCAN", "program": "our DFT code", "energy_above_hull_meV_per_atom": 65, "magnetic_order": "none"}, "notes_on_the_results": {"notes": ["Within 1.5 eV of the Fermi level the density of states, per eV and atom and averaged over about 0.1 eV, is highest (0.71) at the lower end of that range. Within 1.5 eV of the Fermi level it is lowest (0.24) at −0.45 eV.", "The rest of the states lies in shells that aren't named, such as most elements' outer s, or in no orbital, as between the atoms. At the Fermi level it is so large that the named shells are a poor description. Most metals' empty p shells aren't projected on, so their neighbours' counts and shares take in part of that weight."]}, "run_times": {"this_property": ["Our DFT code, r²SCAN single point with density of states (8 atoms, 392 k-points, 2,366-point k-mesh for the density of states): 67 s on 16 vCPUs (Intel Xeon)."]}}